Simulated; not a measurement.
{"formula": "K2AgIn3Se6", "space_group": "C2/c", "property": "an insulator's optical gap, which is its quasiparticle gap less the exciton's binding", "method": {"name": "G₀W₀ with the Wannier–Mott model, starting from the crystal as relaxed in r²SCAN+rVV10", "program": "dft", "as_run": ["Optical gap by G₀W₀, with the Wannier–Mott model in place of the Bethe–Salpeter equation, in the DFT code, from r²SCAN's states on its structure from r²SCAN+rVV10. Spin–orbit coupling, phonons and the ions' screening are left out."], "by_quantity": ["optical gap: G₀W₀ and the Wannier–Mott model, for the lowest exciton, which may be dark or indirect; with the binding by the Wannier–Mott model"], "in_general": "The lowest singlet exciton's binding energy is taken off G₀W₀'s gap from r²SCAN. Spin–orbit coupling, phonons and the ions' screening are left out. The result missed 45 measured optical gaps above 3 eV by 0.4 eV on average, against HSE06's 0.8. It averaged 0.3 eV too low above 5 eV. Those tests extrapolated the basis, where this calculation takes the DFT code's correction for it, and their errors needn't hold where compact d or f levels form a band edge. The DFT code calculates the quasiparticle levels and solves the equation. Our own scripts extrapolate both in k-points, apply the DFT code's correction for the incomplete basis, subtract the binding from the gap, and use the Wannier–Mott formula for an exciton that is too wide.", "caveats": ["No parameter was fitted to measurement, but r²SCAN is G₀W₀'s usual start here because it came nearest to measured gaps in tests, which may have included this crystal."]}, "notes": ["Optical gap by G₀W₀, with the Wannier–Mott model in place of the Bethe–Salpeter equation, in the DFT code, from r²SCAN's states on its structure from r²SCAN+rVV10. Spin–orbit coupling, phonons and the ions' screening are left out."], "caution": "Some of these results are doubtful; see the notes after them.", "structure": {"cell": {"a": 11.674, "b": 11.668, "c": 21.268, "beta": 98.1}, "sites": [["K", "8f", 0.07, 0.1775, 0.0837], ["K", "8f", 0.1545, 0.4504, 0.4163], ["Ag", "4e", 0, 0.0628, 0.25], ["Ag", "4e", 0, 0.5667, 0.25], ["In", "8f", 0.0355, 0.1845, 0.8901], ["In", "8f", 0.2132, 0.4364, 0.6107], ["In", "8f", 0.247, 0.186, 0.75], ["Se", "8f", 0.046, 0.3345, 0.5375], ["Se", "8f", 0.0995, 0.4258, 0.1743], ["Se", "8f", 0.118, 0.0531, 0.6736], ["Se", "8f", 0.1396, 0.2018, 0.3262], ["Se", "8f", 0.1565, 0.0363, 0.9628], ["Se", "8f", 0.1563, 0.317, 0.8267]], "relaxed_in": "r²SCAN+rVV10", "starting_structure": "a calculated one from the Materials Project"}, "values": {"optical_gap_by_G₀W₀_and_the_Wannier–Mott_model_in_eV": "2.54 (with the binding by the Wannier–Mott model)", "energy_of_the_lowest_direct_exciton_by_G₀W₀_and_the_Wannier–Mott_model_in_eV": 2.54, "excess_of_the_least_direct_gap_over_the_band_gap_by_G₀W₀_before_the_exciton_in_eV": 0, "binding_energy_of_the_exciton_that_the_optical_gap_counts_in_eV": "0.08 (by the Wannier–Mott model)", "band_gap_by_G₀W₀_before_the_exciton_in_eV": 2.62, "is_found_to_have_a_dark_or_weak_lowest_exciton_with_no_bright_line_within_0.4_eV_(counted_as_no_if_its_brightness_isn't_calculated)": false}, "notes_on_the_results": {"notes": ["Band gap by G₀W₀: 2.62 eV, direct, at Γ.", "The bands' curvature at r²SCAN's least direct gap suggests an exciton with a radius of 18 Å, too wide for the equation's k-meshes, so the equation wasn't tried. The Wannier–Mott model stands in, with r²SCAN's masses and an electronic permittivity of 5.33 by perturbation theory. It gives a binding energy of 0.08 eV. The exciton's brightness isn't calculated.", "Optical gap: 2.54 eV, with a numerical error of about 0.26 eV. That error's share from the basis isn't measured for this crystal, but is taken as 40% of G₀W₀'s correction for it, and at least 0.25 eV.", "The compact d levels of Ag converge very slowly with the basis in GW, so where they form a band edge, the gap rests on the DFT code's correction for that basis, and may be off by a few tenths of an eV. Spin–orbit coupling narrows r²SCAN's gap by 0.08 eV, which isn't included."], "on_the_method": {"caveats": ["The bands' curvature at r²SCAN's least direct gap suggests an exciton with a radius of 18 Å, too wide for the equation's k-meshes, so the equation wasn't tried. The Wannier–Mott model stands in, with r²SCAN's masses and an electronic permittivity of 5.33 by perturbation theory. It gives a binding energy of 0.08 eV.", "The compact d levels of Ag converge very slowly with the basis in GW, so where they form a band edge, the gap rests on the DFT code's correction for that basis, and may be off by a few tenths of an eV."], "uncertainty_of_the_calculation": {"optical gap": "0.26 eV"}}}, "run_times": {"this_calculation": ["G₀W₀@r²SCAN quasiparticle energies with their ground state, 2 runs (48 atoms, 3,600 bands, 100 eV screening cutoff): 2.3 min (4 k-points) and 3.9 min (2 k-points) on 60 vCPUs (Intel Xeon).", "G₀W₀@r²SCAN quasiparticle energies without the basis correction, with their ground state (48 atoms, 4 k-points, 3,600 bands, 100 eV screening cutoff): 5.3 min on 60 vCPUs (Intel Xeon).", "G₀W₀@r²SCAN quasiparticle energies with the basis correction, with their ground state (48 atoms, 4 k-points, 2,075 bands, 101 eV screening cutoff): 79 s on 60 vCPUs (Intel Xeon).", "r²SCAN single point, 2 runs (48 atoms): 12 s (9 k-points) and 53 s (36 k-points) on 16 vCPUs.", "r²SCAN single point with band energies, 3 runs (48 atoms): from 17 s (9 k-points, bands at 5 k-points) to 88 s (36 k-points, bands at 53 k-points) on 16 vCPUs, summing to 2.7 min.", "r²SCAN DFPT permittivity and Born charges with their ground state (48 atoms, 18 k-points, 288-point k-mesh for the field's response in a reduced basis): 34 min on 32 vCPUs (AMD EPYC).", "r²SCAN+SOC single point with band energies (48 atoms, 9 k-points, with a search for the band edges over many further k-points): 7.8 min on 16 vCPUs (Intel Xeon).", "Together these used 34 vCPU-hours."]}}